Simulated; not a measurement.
{"formula": "Pd5Te", "space_group": "C2/m", "property": "surface energy and work function", "of": {"face": "(0 0 1)", "termination": "half a plane of Te, with Pd at 0.83 Å beneath it as cut"}, "method": {"name": "r²SCAN on a slab", "program": "dft", "known_error": "In our r²SCAN tests, work functions were 0.2 eV too low on average and up to 0.7 (37 faces of 16 crystals), and five elements' mean surface energies within 21% of measurement; compounds' are untested."}, "notes": ["The surface stress is rough: in our test on one face of a metal, it went from 0.8 to 1.9 N/m with the mesh and the thickness.", "The cut leaves half of one plane on each side, and a face that ends in a whole plane can have very different values.", "The cut breaks 24.0 Pd–Pd (2.80 to 3.02 Å) and 19.2 Pd–Te (2.59 to 2.74 Å) bonds per nm², for the two new faces together.", "The slab is bare and stoichiometric. A learned potential (PET-OMat) chose its cut and starting positions, from which r²SCAN relaxed it, with its middle held. A reconstruction may have been missed, and no other thickness was tried.", "The values leave out spin–orbit coupling."], "caution": "The crystal's structure or ground state is in some doubt; see the notes after the results.", "values": {"surface_energy_J_per_m2": 1.17, "work_function_eV": 4.84, "tensile_surface_stress_averaged_over_directions_N_per_m": 2.4, "outer_atoms_move_out_from_slab_middle_A": {"Te": -0.29}}, "structure": {"cell": {"a": 9.335, "b": 4.458, "c": 5.48, "beta": 121.8}, "sites": [["Pd", "2a", 0, 0, 0], ["Pd", "4i", 0.3185, 0, 0.6792], ["Pd", "4i", 0.3488, 0, 0.1968], ["Te", "2c", 0, 0, 0.5]], "relaxed_in": "r²SCAN", "starting_structure": "a calculated one from the Alexandria database", "slab": {"atoms": 36, "thickness_A": 14.0, "surface_cell": {"a": 5.17, "b": 8.15, "gamma": 99.4}}}, "ground_state": {"method": "r²SCAN", "program": "dft", "energy_above_hull_meV_per_atom": 21, "magnetic_order": "none"}, "notes_on_the_results": {"notes": ["Another cut of this face gives 1.23 J/m², as the mean of its two sides.", "The remaining notes are on the crystal's structure and ground state.", "The crystal lies 21 meV per atom above another structure of this formula, one built by analogy with a form of Pd₅As, in space group C2/m too but with its atoms arranged differently."]}, "run_times": {"this_property": ["The learned potential PET-OMat, first guess at the structure, which DFT may not use (6 atoms): 8 s on 4 vCPUs (AMD EPYC).", "The learned potential PET-OMat, screening and relaxations of candidate slabs, 4 runs (at most 112 atoms): from 39 s (1 face) to 4.5 min (15 faces) on 16 vCPUs, summing to 6.8 min.", "r²SCAN relaxation in a fixed cell, 4 runs (cell with vacuum, 4 steps): from 54 s (18 atoms, 81 k-points) to 2.4 min (36 atoms, 35 k-points) on 16 vCPUs (Intel Xeon), summing to 5.9 min.", "r²SCAN single point, 8 runs: from 26 s (6 atoms, 2,100 k-points) to 3.5 min (36 atoms, 77 k-points, cell with vacuum) on 16 vCPUs, summing to 9.3 min.", "Together these used 5.9 vCPU-hours.", "These runs were for 4 cuts of its faces together."]}}